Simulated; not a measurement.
{"material": "amorphous SiO₂/largely crystalline HfO₂ with an oxide layer of 50% Mg and 50% Rb", "family": "dipole layers between amorphous silica and largely crystalline hafnia", "design": {"dopant": "Rb", "codopant": "Mg", "share": 50}, "added_cations_1e14_per_cm2": {"Mg": 3.63, "Rb": 3.63}, "method": "Learned potentials made this structure. NEP89 quenched the two films, and PET-MAD relaxed them, and then, with every mass set to 25 u, melted the middle of the stack at 5000 K, held it at 3200 K for 4.5 ps, cooled it to 1400 K in 9 ps and then to 100 K, and relaxed it. r²SCAN at 500 eV (PAW, Γ point, dipole correction) then relaxed it for up to 12 steps, towards 0.12 eV/Å. Atoms tagged 0 stayed where the potentials put them, and those tagged 2 moved as one body. The undoped stacks' and crystalline oxides' values were calculated beforehand in the DFT code, with the same PAW files. A threshold shift is the vacuum step of a blank, which is the same stack with a layer of HfO₂, less this stack's.", "check_against_measurements": "This method missed its check: for six elements, differences between mean shifts were 0.32 V off, where 0.25 was allowed and predicting no change gives 0.44. That supports a large change's direction, and not its size. The other quantities are unchecked. No measured shift was compared for Rb.", "limits": "There is no silicon channel, gate metal or fixed charge, and the layer was put at the interface by hand. The potentials have no explicit long-range electrostatics. PET-MAD's energies favour large dipoles more than r²SCAN's do, so it probably exaggerates differences between layers. The slab's free faces can set its gap. The melt's height is fixed by an assumed volume for each oxide, which the added thickness mostly repeats.", "note": "This is one small glass. Its step scatters from glass to glass by 0.6 to 1.2 V, depending on the layer, so only the mean of many is a prediction. A state's shares are as the DFT code divides it among the atoms, and another division would give other shares.", "zero_of_the_shifts": "The blank only adds HfO₂ to HfO₂, which should shift nothing, yet its vacuum step lies 0.26 ± 0.05 V from that of the stack with no layer, for an unknown cause. So the zero of these shifts is unsure by about that much, and those from the blank were mostly more negative than the measured ones.", "threshold_shift_of_all_cells_V": {"mean": -1.329, "standard_error": 0.092, "cells": 126, "mean_from_the_stack_with_no_layer": -1.071}, "r2SCAN": {"vacuum_step_hafnia_less_silica_eV": 0.224, "slab_gap_eV": 3.341, "highest_filled_state_shares": {"O": 0.95, "Si": 0.0, "Hf": 0.04, "Mg": 0.0, "Rb": 0.01}, "lowest_empty_state_shares": {"O": 0.64, "Si": 0.22, "Hf": 0.01, "Mg": 0.08, "Rb": 0.06}, "threshold_shift_V": -2.085, "largest_force_left_eV_per_angstrom": 0.508, "dopants": {"Mg": {"effective_coordination_number": 3.87, "oxygen_bond_angstrom": 2.012, "share_of_its_oxygens_on_Si": 0.43, "share_of_its_oxygens_on_Hf": 0.64}, "Rb": {"effective_coordination_number": 6.19, "oxygen_bond_angstrom": 2.952, "share_of_its_oxygens_on_Si": 0.58, "share_of_its_oxygens_on_Hf": 0.5}}, "Si_O_Si_bridges": 45, "oxygens_on_one_Si": 6, "O_O_bonds": 0}, "structure_from_the_learned_potentials": {"cell_angstrom": [10.5, 10.5, 29.0], "elements": "O O O O Si O Si O O O O O Si O O Si Si Si O Si Si O O O Si O Si O O Si O O O Si O O O O O Si Si O O Si O O O O O Si Si O O O O O O Si Si O Si O O O Si Si O O Si O O Si O Hf Hf O O O O O O O O O O O O Hf O O Hf Hf O O O Hf Hf O O Hf O Hf Hf O Hf Hf Hf Hf O O Hf O Hf O O O O O O O O O O Hf O O O O Hf Hf Hf Hf O O O O Hf O Hf O O Hf O O Mg O Mg O O Rb O Rb O O Mg Rb Mg Rb", "tags": "01001111001000010100011011110001001000001110110010001011111100011010110121211222221112211222122211121112112111222212111121112122211212222221211111111111111111", "positions_angstrom": [[7.958, 3.794, 7.827], [6.228, 8.935, 10.294], [5.118, 6.359, 5.527], [9.864, 5.05, 6.276], [2.94, 9.53, 9.791], [0.883, 2.751, 10.02], [3.383, 4.294, 11.205], [8.154, 0.804, 10.438], [9.252, 0.925, 7.979], [0.346, 1.408, 5.846], [4.953, 4.671, 11.585], [6.62, 9.999, 7.841], [1.799, 3.466, 8.79], [5.679, 4.941, 7.616], [5.818, 0.955, 5.668], [10.308, 7.867, 13.682], [1.825, 1.175, 6.523], [5.93, 9.281, 11.867], [1.164, 7.209, 6.734], [4.845, 2.131, 6.219], [5.746, 4.946, 5.983], [6.538, 3.672, 9.88], [6.977, 2.611, 12.119], [1.703, 10.051, 6.529], [1.038, 1.258, 10.733], [2.46, 5.696, 11.365], [7.76, 6.827, 11.992], [7.346, 5.247, 12.059], [5.318, 7.782, 7.857], [0.31, 5.913, 7.308], [3.46, 8.271, 6.182], [3.152, 3.065, 12.2], [8.858, 8.914, 9.008], [5.643, 9.071, 8.79], [2.773, 8.365, 10.958], [2.117, 8.838, 8.607], [7.311, 4.863, 5.518], [4.976, 3.59, 5.467], [1.847, 2.175, 7.811], [2.095, 8.552, 7.009], [9.493, 7.504, 9.598], [1.231, 1.259, 12.304], [9.078, 1.293, 13.098], [9.296, 1.217, 6.349], [10.154, 7.487, 15.235], [3.161, 3.889, 9.606], [4.357, 10.012, 9.108], [9.771, 6.56, 8.334], [8.236, 6.969, 10.457], [6.4, 3.652, 8.3], [5.002, 7.804, 6.257], [8.697, 2.614, 5.773], [8.232, 4.806, 14.692], [8.28, 0.032, 5.8], [0.043, 0.143, 10.097], [6.959, 10.446, 12.553], [0.369, 7.402, 10.49], [9.13, 0.035, 9.324], [7.869, 1.218, 11.988], [1.194, 7.31, 12.953], [6.719, 10.214, 6.204], [3.318, 1.574, 5.945], [5.481, 2.404, 7.729], [1.948, 9.754, 18.183], [9.761, 0.252, 14.3], [8.514, 4.124, 6.331], [2.503, 0.52, 10.304], [6.064, 8.851, 5.579], [6.451, 4.044, 11.433], [6.506, 7.827, 12.474], [1.253, 4.799, 8.041], [1.717, 7.173, 11.404], [6.192, 2.433, 21.709], [8.549, 9.406, 19.391], [7.657, 2.43, 23.102], [0.256, 0.744, 15.501], [10.039, 4.112, 19.827], [0.939, 5.933, 21.713], [0.94, 9.438, 21.709], [0.942, 2.436, 21.719], [8.915, 9.446, 21.512], [3.703, 7.687, 23.468], [7.61, 7.569, 19.304], [7.386, 9.71, 17.655], [2.281, 7.711, 19.899], [6.509, 4.179, 23.531], [3.666, 9.447, 21.513], [0.41, 0.66, 17.738], [1.849, 2.098, 18.084], [3.702, 4.185, 23.479], [5.079, 7.681, 22.003], [7.662, 5.93, 23.101], [7.452, 4.135, 19.894], [1.264, 7.686, 23.521], [8.918, 2.434, 21.52], [5.073, 0.683, 22.001], [6.18, 4.144, 18.328], [4.82, 9.272, 17.82], [5.44, 0.706, 15.893], [10.323, 0.686, 22.004], [4.439, 0.739, 19.622], [9.02, 5.751, 16.06], [3.606, 9.289, 19.388], [6.515, 7.681, 23.527], [3.603, 6.115, 19.195], [5.924, 0.607, 17.831], [7.662, 9.435, 23.098], [3.445, 2.661, 19.312], [10.066, 0.596, 19.688], [9.955, 9.247, 17.733], [2.412, 5.933, 23.098], [6.189, 9.432, 21.713], [2.41, 2.434, 23.107], [8.949, 4.185, 23.475], [0.313, 4.444, 16.147], [1.258, 0.683, 23.53], [2.55, 6.862, 17.587], [5.192, 5.89, 17.846], [7.106, 2.346, 17.923], [7.424, 0.602, 19.756], [8.949, 0.683, 23.476], [10.052, 7.76, 19.939], [4.761, 4.219, 19.886], [8.739, 5.888, 19.426], [6.506, 0.683, 23.527], [9.035, 7.201, 12.895], [3.7, 0.686, 23.475], [1.261, 4.187, 23.533], [10.327, 7.686, 21.999], [8.5, 2.325, 19.442], [0.963, 7.802, 18.409], [10.326, 4.183, 22.007], [10.307, 6.08, 18.068], [8.916, 5.936, 21.515], [8.954, 7.687, 23.469], [3.669, 5.931, 21.515], [2.41, 9.438, 23.097], [3.666, 2.438, 21.521], [5.074, 4.18, 22.006], [9.791, 2.365, 17.837], [6.19, 5.929, 21.716], [0.587, 3.998, 18.019], [4.837, 7.687, 19.879], [7.947, 5.048, 17.678], [8.61, 8.814, 16.324], [4.634, 2.754, 17.77], [6.654, 0.208, 14.6], [2.342, 4.43, 19.033], [4.545, 9.964, 12.304], [5.761, 5.842, 14.752], [10.392, 9.478, 13.478], [10.434, 3.844, 13.312], [7.545, 7.244, 16.282], [8.412, 10.206, 15.007], [6.248, 7.704, 17.862], [3.111, 8.942, 15.615], [3.235, 1.089, 12.124], [3.008, 2.653, 15.499]]}, "structure_after_r2SCAN": {"cell_angstrom": [10.5, 10.5, 29.0], "elements": "O O O O Si O Si O O O O O Si O O Si Si Si O Si Si O O O Si O Si O O Si O O O Si O O O O O Si Si O O Si O O O O O Si Si O O O O O O Si Si O Si O O O Si Si O O Si O O Si O Hf Hf O O O O O O O O O O O O Hf O O Hf Hf O O O Hf Hf O O Hf O Hf Hf O Hf Hf Hf Hf O O Hf O Hf O O O O O O O O O O Hf O O O O Hf Hf Hf Hf O O O O Hf O Hf O O Hf O O Mg O Mg O O Rb O Rb O O Mg Rb Mg Rb", "tags": "01001111001000010100011011110001001000001110110010001011111100011010110121211222221112211222122211121112112111222212111121112122211212222221211111111111111111", "positions_angstrom": [[7.958, 3.794, 7.827], [6.214, 8.836, 10.256], [5.118, 6.359, 5.527], [9.864, 5.05, 6.276], [2.948, 9.506, 9.81], [0.91, 2.746, 10.038], [3.358, 4.297, 11.176], [7.931, 0.776, 10.226], [9.252, 0.925, 7.979], [0.346, 1.408, 5.846], [4.908, 4.732, 11.562], [6.62, 9.999, 7.841], [1.799, 3.466, 8.79], [5.679, 4.941, 7.616], [5.818, 0.955, 5.668], [10.144, 7.849, 13.6], [1.825, 1.175, 6.523], [5.878, 9.176, 11.821], [1.164, 7.209, 6.734], [4.845, 2.131, 6.219], [5.746, 4.946, 5.983], [6.375, 3.555, 9.858], [6.768, 2.517, 12.049], [1.703, 10.051, 6.529], [1.04, 1.24, 10.766], [2.408, 5.675, 11.426], [7.7, 6.704, 11.964], [7.444, 5.136, 11.625], [5.318, 7.782, 7.857], [0.31, 5.913, 7.308], [3.46, 8.271, 6.182], [3.167, 3.006, 12.084], [8.858, 8.914, 9.008], [5.643, 9.071, 8.79], [2.734, 8.312, 10.945], [2.117, 8.838, 8.607], [7.311, 4.863, 5.518], [4.976, 3.59, 5.467], [1.847, 2.175, 7.811], [2.095, 8.552, 7.009], [9.499, 7.522, 9.595], [1.276, 1.183, 12.337], [9.025, 1.296, 12.637], [9.296, 1.217, 6.349], [9.84, 7.755, 15.17], [3.153, 3.951, 9.567], [4.357, 10.012, 9.108], [9.771, 6.56, 8.334], [8.275, 7.091, 10.512], [6.4, 3.652, 8.3], [5.002, 7.804, 6.257], [8.697, 2.614, 5.773], [7.067, 4.85, 14.088], [8.28, 0.032, 5.8], [-0.061, 0.211, 10.16], [6.834, 10.4, 12.408], [0.362, 7.368, 10.478], [9.077, 0.034, 9.311], [7.658, 1.16, 11.776], [1.102, 7.339, 12.963], [6.719, 10.214, 6.204], [3.318, 1.574, 5.945], [5.481, 2.404, 7.729], [1.116, 9.858, 17.472], [9.552, 0.268, 13.846], [8.514, 4.124, 6.331], [2.47, 0.487, 10.288], [6.064, 8.851, 5.579], [6.351, 3.99, 11.403], [6.468, 7.719, 12.41], [1.253, 4.799, 8.041], [1.669, 7.156, 11.421], [5.232, 2.55, 20.962], [7.642, 9.577, 18.645], [6.696, 2.548, 22.355], [0.038, 0.79, 15.007], [9.116, 4.202, 19.066], [-0.022, 6.051, 20.966], [-0.021, 9.555, 20.962], [-0.019, 2.554, 20.972], [7.954, 9.564, 20.765], [2.743, 7.804, 22.721], [6.725, 7.761, 18.466], [6.557, 9.982, 16.701], [1.378, 7.783, 19.083], [5.549, 4.296, 22.784], [2.706, 9.565, 20.766], [-0.37, 0.774, 17.11], [0.994, 2.222, 17.481], [2.741, 4.302, 22.732], [4.119, 7.799, 21.256], [6.701, 6.047, 22.354], [6.547, 4.255, 19.144], [0.304, 7.803, 22.774], [7.957, 2.551, 20.773], [4.113, 0.801, 21.254], [5.309, 4.262, 17.586], [4.0, 9.446, 17.136], [4.61, 0.926, 15.196], [9.363, 0.804, 21.257], [3.523, 0.854, 18.942], [8.091, 5.792, 15.329], [2.709, 9.384, 18.671], [5.554, 7.798, 22.78], [2.717, 6.233, 18.409], [4.995, 0.826, 17.219], [6.701, 9.552, 22.351], [2.557, 2.799, 18.645], [9.123, 0.772, 19.023], [9.113, 9.431, 17.166], [1.451, 6.051, 22.351], [5.228, 9.55, 20.966], [1.45, 2.552, 22.36], [7.989, 4.302, 22.728], [-0.611, 4.558, 15.39], [0.297, 0.801, 22.784], [1.733, 6.954, 16.787], [4.361, 6.017, 17.067], [6.297, 2.512, 17.114], [6.453, 0.737, 18.929], [7.988, 0.8, 22.73], [9.144, 7.841, 19.173], [3.859, 4.37, 19.128], [7.869, 6.063, 18.697], [5.546, 0.801, 22.78], [8.961, 6.851, 12.996], [2.739, 0.804, 22.728], [0.3, 4.305, 22.786], [9.366, 7.804, 21.252], [7.643, 2.47, 18.67], [0.092, 7.872, 17.55], [9.365, 4.3, 21.26], [9.435, 6.136, 17.362], [7.956, 6.053, 20.768], [7.993, 7.805, 22.722], [2.708, 6.048, 20.768], [1.45, 9.555, 22.35], [2.706, 2.556, 20.774], [4.113, 4.297, 21.26], [8.961, 2.453, 17.068], [5.23, 6.046, 20.969], [-0.297, 4.118, 17.293], [3.94, 7.791, 19.126], [7.073, 5.209, 16.958], [7.991, 8.881, 15.711], [3.811, 2.776, 17.13], [6.359, 0.416, 14.699], [1.465, 4.558, 18.253], [4.445, 9.785, 12.195], [4.678, 6.121, 14.156], [10.051, 9.392, 13.084], [9.878, 3.919, 12.802], [6.83, 7.419, 15.456], [8.194, 10.402, 14.601], [5.356, 7.897, 17.088], [2.437, 9.431, 14.888], [3.317, 1.017, 12.165], [2.275, 2.784, 14.825]]}, "run_times": ["melt and quench of 2 cells with the learned potential PET-MAD, 64 runs (158 atoms): 4,064 to 5,571 s each on 4 vCPUs (AMD EPYC).", "r²SCAN relaxation, 126 runs (158 atoms): 115 to 1,168 s each on 16 vCPUs (AMD EPYC, Intel Xeon).", "HSE06 single point, 4 runs (158 atoms): 514 to 966 s each on 16 vCPUs (AMD EPYC, Intel Xeon)."]}